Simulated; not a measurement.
{"case": "C in place of Si at the interface of SiO₂ on Si(001), model with a dimer", "method": "The results below are calculated by density functional theory, and not measured. Each follows the name of its functional. The learned potential PET-MAD relaxed 280 starting structures. From its lowest, r²SCAN in our DFT code (PAW, 500 eV, Gaussian smearing of 0.1 eV) relaxed 12 to 0.02 eV/Å on a shifted 3×3 k-mesh, and gave the listed sites' values on 6×6. The slab has a dipole correction. Its two ends are held, at the distance that PET-MAD's relaxation or else the clean cell gave, unless r²SCAN's stress across it was over 0.3 GPa and so reset that. HSE06, also in our DFT code, ran on the whole cell at r²SCAN's structures. Its value is its difference from r²SCAN on 3×3, added to r²SCAN's. Taking that on 2×2 instead moves the energies and shifts that are given by up to 0.01 eV. For the lower density, only each region's lowest site, and any undistorted rival of a distorted one, were relaxed again by r²SCAN in a wider cell, with spin where they had it and values on 2×2. The meshes leave a change of under about 0.03 eV between the densities unresolved. A site has spin only where a moment is given. Nothing has spin–orbit coupling.", "check_against_measurements": "This method failed its check against measurements: at Si/SiO₂, r²SCAN missed six segregation energies from silicon's interior by 0.46 eV (root mean square), binding all five donors and acceptors 0.4 to 0.5 eV too weakly, and HSE06 did no better. Four energies that involve the oxide's interior put the dopant 2.5 to 4.6 eV too high there, and five potential steps missed measured changes in the band offset, mostly at unknown densities of dopant, by 1.06 eV, against 0.64 eV for guessing no change. No measurement tested the offsets themselves, which site is lowest, or any interface but SiO₂ on Si and on SiC.", "numerical_checks": "In 13 cases at insulators, r²SCAN single points in VASP came within 0.06 eV of our DFT code's for one segregation energy each and any shift, and a finer k-mesh moved those by up to 0.03 eV. A longer search found one lower site for that energy, of N by 0.18 eV, and a form of Se in Si that only a dense sheet can take.", "limits": "This is one ordered interface at 0 K, with one dopant atom in each cell. It has no steps, dislocations, vacancies, clusters or second phases, which can dominate a real sample, and nothing tests whether so much of the dopant would dissolve.", "interface": "Calculated figures here are r²SCAN's, unless another method is named. The slab has 29 Å of Si(001), at r²SCAN's lattice constant (a = 5.444 Å), under 14 Å of SiO₂. The oxide is one small network of SiO₄ tetrahedra, of about 2.2 g/cm³ on average, which stands in for the glass but repeats with the cell. The middle of its widest cage is about 2.9 Å from the nearest atom. No bond dangles, and hydrogen closes both outer faces. The cell has four Si atoms that bond both to O and to the semiconductor, with which they are counted. They lie in one plane, and of them two have one O neighbour and two have two O neighbours. One O atom bridges two of them. Two of them form a dimer. It is from 288 networks that were annealed by switching bonds under a model of springs. Of the denser ones with this bonding, the learned potential PET-MAD picked and annealed four of low energy, and r²SCAN's energies chose among those. A real interface has many local structures, and this is only one. It was relaxed in r²SCAN with its top free, and its outer atoms at both ends are held from then on. Two dozen coolings of 3 ps with PET-MAD, which began at 700 to 1900 K, all returned to it.", "definitions": "The segregation energy is that of the cell with C on the lowest site found at the interface, less that with it on the lowest found in one side's interior, both in place of Si. It is negative where the dopant prefers the interface, which reaches from about 3.9 Å under the boundary to 4.0 Å over it. The boundary is the height at which Si, below, meets SiO₂. The energies in sites count from that lowest site at the interface. Every cell is neutral and has one dopant, so in an interior too the dopants form a sheet. Its carriers can pass to the other side, 1 to 2 nm away, so that reference isn't a bulk crystal's at a set Fermi level. The shift, or potential step, is the rise that the dopant gives to the bands of SiO₂ against those of Si, from the electrostatic potential at each side's deep atoms. C was also tried in place of O or as an interstitial, with DFT only where the potential put that near the lowest. Sites that replace different atoms are compared at the chemical potentials that the crystals Si and SiO₂ set, which is the oxygen-poor limit, with silica or germania in the quartz form.", "dopant_density_in_1e14_per_cm2": 1.69, "segregation_energy_eV": {"from the interior of Si": {"r2SCAN": -0.87, "HSE06": -0.83}, "from the interior of SiO₂": {"r2SCAN": null, "HSE06": null}}, "potential_step_eV": {"r2SCAN": 0.0, "HSE06": 0.01}, "lowest_site_at_the_interface": {"relaxed_in": "r2SCAN", "place": "the second atomic layer of Si", "sort": "in place of Si", "height_over_the_boundary_A": -2.0, "neighbours": "4 Si at 1.95 to 2.03 Å", "replaces_atom": 5}, "partition_energy_eV": {"inside SiO₂ less inside Si": {"r2SCAN": null, "HSE06": null}}, "at_a_lower_density_in_r2SCAN": {"dopant_density_in_1e14_per_cm2": 0.42, "segregation_energy_eV": {"from the interior of Si": -0.84, "from the interior of SiO₂": null}, "potential_step_eV": 0.01, "neighbours_at_the_interface": "4 Si at 1.94 to 2.03 Å"}, "sites": [{"relaxed_in": "r2SCAN", "place": "the interior of Si", "sort": "in place of Si", "height_over_the_boundary_A": -12.8, "neighbours": "4 Si at 2.03 Å", "replaces_atom": 40, "counts_as_the_interface": false, "energy_eV": {"r2SCAN": 0.87, "HSE06": 0.83}}, {"relaxed_in": "r2SCAN", "place": "the sixth atomic layer of Si", "sort": "in place of Si", "height_over_the_boundary_A": -7.4, "neighbours": "4 Si at 2.02 to 2.03 Å", "replaces_atom": 24, "counts_as_the_interface": false, "energy_eV": {"r2SCAN": 0.79}}, {"relaxed_in": "r2SCAN", "place": "the third atomic layer of Si", "sort": "in place of Si", "height_over_the_boundary_A": -3.4, "neighbours": "4 Si at 1.99 to 2.02 Å", "replaces_atom": 11, "counts_as_the_interface": true, "energy_eV": {"r2SCAN": 0.68}, "potential_step_eV": {"r2SCAN": 0.0}}, {"relaxed_in": "r2SCAN", "place": "the second atomic layer of Si", "sort": "in place of Si", "height_over_the_boundary_A": -2.0, "neighbours": "4 Si at 1.98 to 2.03 Å", "replaces_atom": 7, "counts_as_the_interface": true, "energy_eV": {"r2SCAN": 0.23}, "potential_step_eV": {"r2SCAN": 0.0}}, {"relaxed_in": "r2SCAN", "place": "the second atomic layer of Si", "sort": "in place of Si", "height_over_the_boundary_A": -2.0, "neighbours": "4 Si at 1.95 to 2.03 Å", "replaces_atom": 5, "counts_as_the_interface": true, "energy_eV": {"r2SCAN": 0.0, "HSE06": 0.0}, "potential_step_eV": {"r2SCAN": 0.0, "HSE06": 0.01}}, {"relaxed_in": "r2SCAN", "place": "the second atomic layer of Si", "sort": "in place of Si", "height_over_the_boundary_A": -1.9, "neighbours": "4 Si at 1.97 to 2.04 Å", "replaces_atom": 8, "counts_as_the_interface": true, "energy_eV": {"r2SCAN": 0.36}, "potential_step_eV": {"r2SCAN": -0.05}}, {"relaxed_in": "r2SCAN", "place": "the second atomic layer of Si", "sort": "in place of Si", "height_over_the_boundary_A": -1.9, "neighbours": "4 Si at 2.00 to 2.04 Å", "replaces_atom": 6, "counts_as_the_interface": true, "energy_eV": {"r2SCAN": 0.6}, "potential_step_eV": {"r2SCAN": -0.02}}, {"relaxed_in": "r2SCAN", "place": "the first atomic layer of Si", "sort": "in place of Si", "height_over_the_boundary_A": -0.8, "neighbours": "1 O at 1.44 Å and 3 Si at 2.04 to 2.07 Å", "replaces_atom": 1, "counts_as_the_interface": true, "energy_eV": {"r2SCAN": 2.41}, "potential_step_eV": {"r2SCAN": 0.03}}, {"relaxed_in": "r2SCAN", "place": "the interior of SiO₂", "sort": "in place of Si", "height_over_the_boundary_A": 6.5, "neighbours": "4 O at 1.38 to 1.40 Å", "replaces_atom": 104, "counts_as_the_interface": false, "energy_eV": {"r2SCAN": 5.54, "HSE06": 5.16}}, {"relaxed_in": "r2SCAN", "place": "the interior of SiO₂", "sort": "as an interstitial", "height_over_the_boundary_A": 7.7, "neighbours": "1 O at 1.23 Å and 2 Si at 1.92 Å", "largest_move_of_another_atom_A": 1.9, "counts_as_the_interface": false, "energy_eV": {"r2SCAN": 3.74}, "raises_the_upper_ends_levels_against_the_lowers_by_eV": {"r2SCAN": 0.15}}], "change_in_an_electrons_potential_energy": {"about": "In r²SCAN, with the dopant on that lowest site: the median over the other atoms in slices of 4 Å, against the deep atoms of Si.", "height_over_the_boundary_A": [-29, -26, -22, -18, -14, -10, -6, -2, 2, 6, 10, 13], "eV": [0.0, 0.0, 0.0, 0.0, 0.0, 0.0, 0.02, -0.01, -0.03, 0.0, 0.0, 0.01]}, "why_null": ["For r²SCAN's segregation energy from SiO₂, HSE06's segregation energy from SiO₂, r²SCAN's partition energy, HSE06's partition energy and the lower density's energy from SiO₂: such values for the interior of SiO₂ missed measurements by 2.5 eV or more, so the calculated energies in the oxide are given only in sites."], "structures": {"about": "Cartesian positions in Å, both relaxed in r²SCAN. The doped one has the lowest site at the interface, and began from PET-MAD's relaxed structure. Atoms count from 1.", "cell": [[7.6995, 0.0, 0.0], [0.0, 7.6995, 0.0], [0.0, 0.0, 58.105]], "boundary_z": 36.54, "held_atoms": [81, 82, 83, 84, 85, 86, 87, 88, 89, 90, 91, 92, 93, 94, 95, 96, 98, 99, 109, 112, 116, 117, 118, 119, 120, 128, 148, 150, 154, 157], "clean": ["Si 3.830 1.263 35.809", "Si 3.922 6.500 35.862", "Si 7.615 1.590 35.903", "Si 0.097 6.150 36.073", "Si 5.727 1.867 34.569", "Si 5.851 5.806 34.713", "Si 1.895 1.874 34.628", "Si 1.983 5.842 34.683", "Si 5.769 3.874 33.346", "Si 5.833 7.651 33.209", "Si 1.900 7.689 33.209", "Si 1.948 3.868 33.367", "Si 3.854 3.864 31.965", "Si 3.865 7.675 31.903", "Si 0.016 7.686 31.830", "Si 0.014 3.861 31.989", "Si 3.871 1.935 30.589", "Si 3.849 5.754 30.554", "Si 0.018 1.961 30.566", "Si 0.008 5.734 30.543", "Si 5.786 1.942 29.212", "Si 5.777 5.752 29.196", "Si 1.948 1.938 29.214", "Si 1.933 5.751 29.187", "Si 5.779 3.843 27.824", "Si 5.786 0.001 27.861", "Si 1.934 0.001 27.857", "Si 1.942 3.838 27.823", "Si 3.860 3.843 26.462", "Si 3.860 0.000 26.494", "Si 0.009 0.000 26.492", "Si 0.010 3.842 26.474", "Si 3.859 1.914 25.115", "Si 3.860 5.779 25.120", "Si 0.007 1.916 25.118", "Si 0.010 5.775 25.125", "Si 5.783 1.917 23.755", "Si 5.785 5.775 23.761", "Si 1.932 1.917 23.757", "Si 1.933 5.776 23.761", "Si 5.782 3.848 22.401", "Si 5.784 7.695 22.393", "Si 1.931 7.696 22.394", "Si 1.932 3.848 22.402", "Si 3.857 3.848 21.040", "Si 3.857 7.696 21.035", "Si 0.007 7.696 21.033", "Si 0.007 3.848 21.040", "Si 3.856 1.923 19.677", "Si 3.856 5.771 19.675", "Si 0.006 1.924 19.676", "Si 0.006 5.770 19.675", "Si 5.780 1.924 18.315", "Si 5.780 5.772 18.315", "Si 1.931 1.924 18.315", "Si 1.931 5.772 18.314", "Si 5.779 3.848 16.953", "Si 5.779 7.698 16.955", "Si 1.930 7.698 16.955", "Si 1.930 3.848 16.953", "Si 3.854 3.848 15.593", "Si 3.854 7.698 15.594", "Si 0.004 7.698 15.594", "Si 0.004 3.848 15.593", "Si 3.853 1.923 14.232", "Si 3.853 5.774 14.233", "Si 0.003 1.923 14.233", "Si 0.003 5.774 14.233", "Si 5.778 1.924 12.872", "Si 5.778 5.774 12.872", "Si 1.928 1.924 12.872", "Si 1.928 5.774 12.872", "Si 5.777 3.849 11.512", "Si 5.777 7.699 11.512", "Si 1.927 7.699 11.512", "Si 1.927 3.849 11.512", "Si 3.851 3.850 10.153", "Si 3.851 7.699 10.153", "Si 0.002 7.699 10.153", "Si 0.002 3.850 10.153", "Si 3.850 1.925 8.796", "Si 3.850 5.775 8.796", "Si 0.000 1.925 8.796", "Si 0.000 5.775 8.796", "Si 5.775 1.925 7.435", "Si 5.775 5.775 7.435", "Si 1.925 1.925 7.435", "Si 1.925 5.775 7.435", "H 5.775 0.771 6.500", "H 5.775 3.079 6.500", "H 5.775 6.929 6.500", "H 5.775 4.621 6.500", "H 1.925 3.079 6.500", "H 1.925 0.771 6.500", "H 1.925 4.621 6.500", "H 1.925 6.929 6.500", "Si 1.109 3.950 45.165", "Si 5.437 2.076 50.558", "Si 6.949 4.697 50.034", "Si 6.083 6.039 40.873", "Si 1.454 1.525 43.105", "Si 0.910 3.079 47.998", "Si 0.794 5.236 39.064", "Si 4.507 4.910 42.997", "Si 0.337 2.248 38.774", "Si 6.511 1.343 41.305", "Si 6.026 1.675 47.496", "Si 2.618 6.668 44.415", "Si 4.145 6.074 49.707", "Si 3.233 1.539 38.738", "Si 3.758 6.263 38.941", "Si 2.687 3.305 50.398", "Si 4.495 6.831 46.813", "Si 5.667 4.126 45.659", "Si 3.756 2.657 41.415", "H 1.689 3.427 51.462", "H 5.934 0.977 51.385", "H 3.866 7.063 50.750", "H 0.195 5.395 50.906", "O 5.722 5.689 49.702", "O 1.626 0.108 43.859", "O 2.267 5.815 39.336", "O 0.057 1.557 42.300", "O 5.256 5.469 46.432", "O 1.645 3.619 46.664", "O 5.381 2.872 46.626", "O 0.824 3.659 39.358", "O 6.391 3.371 50.792", "O 7.639 1.843 47.582", "O 3.809 6.324 43.363", "O 2.680 1.639 42.053", "O 7.213 4.153 45.229", "O 4.766 4.022 44.323", "O 5.286 2.279 41.771", "O 5.909 5.144 42.211", "O 3.597 2.680 39.808", "O 7.659 0.040 36.420", "O 3.922 0.153 39.166", "O 1.478 2.738 44.167", "O 6.929 1.640 39.766", "O 3.807 1.986 37.297", "O 3.997 5.891 37.389", "O 3.793 6.695 48.260", "O 3.478 4.116 42.036", "O 7.508 5.894 40.150", "O 7.686 4.257 48.649", "O 0.274 5.459 37.543", "O 3.237 4.766 49.974", "O 4.905 5.593 39.848", "O 2.010 2.610 49.087", "O 5.631 0.280 46.811", "O 3.315 7.191 45.774", "O 7.456 2.463 37.278", "O 3.904 2.405 50.969", "O 5.945 7.550 41.372", "O 1.779 5.318 44.667", "O 5.423 1.689 48.990", "O 1.633 1.280 38.684"], "doped": ["Si 4.133 1.277 35.791", "Si 4.021 6.502 35.970", "Si 7.399 1.600 35.863", "Si 0.080 6.184 36.213", "C 5.789 1.736 34.776", "Si 5.892 5.642 34.892", "Si 1.926 1.870 34.823", "Si 2.014 5.874 34.880", "Si 5.794 3.477 33.743", "Si 5.847 7.786 33.597", "Si 1.925 7.703 33.405", "Si 1.968 3.861 33.597", "Si 3.924 3.759 32.288", "Si 3.931 7.681 32.195", "Si -0.017 7.695 32.130", "Si -0.010 3.757 32.303", "Si 3.890 1.899 30.839", "Si 3.937 5.700 30.916", "Si 0.039 1.924 30.816", "Si -0.037 5.688 30.906", "Si 5.806 1.916 29.474", "Si 5.797 5.718 29.482", "Si 1.968 1.893 29.480", "Si 1.953 5.706 29.591", "Si 5.795 3.819 28.102", "Si 5.802 -0.035 28.147", "Si 1.952 -0.071 28.183", "Si 1.958 3.829 28.148", "Si 3.865 3.826 26.763", "Si 3.868 -0.046 26.796", "Si 0.035 -0.045 26.797", "Si 0.037 3.823 26.774", "Si 3.861 1.884 25.428", "Si 3.871 5.749 25.408", "Si 0.033 1.885 25.431", "Si 0.027 5.746 25.413", "Si 5.797 1.890 24.075", "Si 5.799 5.748 24.054", "Si 1.945 1.891 24.054", "Si 1.946 5.751 24.048", "Si 5.794 3.816 22.704", "Si 5.795 7.675 22.696", "Si 1.943 7.674 22.686", "Si 1.944 3.821 22.696", "Si 3.870 3.824 21.336", "Si 3.870 7.678 21.331", "Si 0.016 7.678 21.329", "Si 0.016 3.823 21.336", "Si 3.866 1.904 19.969", "Si 3.867 5.751 19.973", "Si 0.014 1.904 19.968", "Si 0.013 5.750 19.972", "Si 5.789 1.908 18.605", "Si 5.789 5.755 18.607", "Si 1.939 1.907 18.607", "Si 1.939 5.755 18.611", "Si 5.786 3.833 17.243", "Si 5.786 7.682 17.246", "Si 1.936 7.681 17.247", "Si 1.937 3.834 17.246", "Si 3.860 3.837 15.882", "Si 3.860 7.686 15.884", "Si 0.011 7.686 15.884", "Si 0.011 3.837 15.883", "Si 3.857 1.913 14.521", "Si 3.857 5.763 14.520", "Si 0.008 1.913 14.521", "Si 0.008 5.763 14.521", "Si 5.782 1.917 13.159", "Si 5.782 5.767 13.159", "Si 1.932 1.917 13.159", "Si 1.932 5.767 13.158", "Si 5.779 3.843 11.797", "Si 5.779 7.693 11.797", "Si 1.929 7.693 11.797", "Si 1.929 3.843 11.797", "Si 3.854 3.849 10.436", "Si 3.854 7.699 10.436", "Si 0.004 7.699 10.436", "Si 0.004 3.849 10.436", "Si 3.850 1.925 9.077", "Si 3.850 5.775 9.077", "Si 0.000 1.925 9.077", "Si 0.000 5.775 9.077", "Si 5.775 1.925 7.716", "Si 5.775 5.775 7.716", "Si 1.925 1.925 7.716", "Si 1.925 5.775 7.716", "H 5.775 0.771 6.781", "H 5.775 3.079 6.781", "H 5.775 6.929 6.781", "H 5.775 4.621 6.781", "H 1.925 3.079 6.781", "H 1.925 0.771 6.781", "H 1.925 4.621 6.781", "H 1.925 6.929 6.781", "Si 1.099 3.992 45.160", "Si 5.437 2.076 50.558", "Si 6.949 4.697 50.034", "Si 6.147 6.110 41.010", "Si 1.548 1.616 43.069", "Si 0.913 3.088 47.993", "Si 0.823 5.256 39.205", "Si 4.496 4.937 43.036", "Si 0.340 2.281 38.641", "Si 6.634 1.399 41.235", "Si 6.025 1.688 47.498", "Si 2.584 6.726 44.431", "Si 4.145 6.074 49.707", "Si 3.304 1.609 38.670", "Si 3.766 6.333 39.092", "Si 2.687 3.305 50.398", "Si 4.493 6.850 46.808", "Si 5.651 4.130 45.663", "Si 3.836 2.716 41.343", "H 1.689 3.427 51.462", "H 5.934 0.977 51.385", "H 3.866 7.063 50.750", "H 0.195 5.395 50.906", "O 5.722 5.689 49.702", "O 1.647 0.199 43.844", "O 2.325 5.748 39.495", "O 0.182 1.698 42.207", "O 5.260 5.496 46.407", "O 1.637 3.641 46.657", "O 5.365 2.895 46.654", "O 0.739 3.661 39.350", "O 6.391 3.371 50.792", "O 7.638 1.856 47.574", "O 3.765 6.334 43.388", "O 2.825 1.681 42.068", "O 7.193 4.114 45.213", "O 4.719 4.013 44.345", "O 5.406 2.393 41.567", "O 5.933 5.222 42.342", "O 3.558 2.775 39.748", "O 7.451 0.074 36.435", "O 3.794 0.229 39.335", "O 1.546 2.833 44.130", "O 7.088 1.488 39.675", "O 4.158 1.903 37.323", "O 4.016 6.014 37.537", "O 3.799 6.695 48.258", "O 3.540 4.156 41.999", "O 7.589 5.891 40.346", "O 7.689 4.262 48.650", "O 0.298 5.622 37.724", "O 3.237 4.766 49.974", "O 4.973 5.718 39.961", "O 2.010 2.610 49.087", "O 5.629 0.298 46.803", "O 3.301 7.228 45.788", "O 7.290 2.526 37.217", "O 3.904 2.405 50.969", "O 6.048 7.632 41.487", "O 1.696 5.411 44.703", "O 5.423 1.689 48.990", "O 1.721 1.476 38.333"]}, "run_times": ["r²SCAN relaxation in our DFT code, 27 runs (158 to 159 atoms): 75 to 388 s each on 16 vCPUs (AMD EPYC).", "search of the dopant's sites with the learned potential PET-MAD (158 atoms): 635 s on 16 vCPUs (Intel Xeon).", "r²SCAN single point in our DFT code, 21 runs (2 to 159 atoms): 4 to 361 s each on 16 vCPUs (AMD EPYC, Intel Xeon).", "HSE06 single point in our DFT code, 8 runs (158 atoms): 85 to 267 s each on 16 vCPUs (AMD EPYC).", "r²SCAN relaxation in our DFT code, 4 runs (632 atoms): 343 to 1,284 s each on 60 vCPUs (Intel Xeon).", "r²SCAN single point in our DFT code, 4 runs (632 atoms): 129 to 456 s each on 32 vCPUs (AMD EPYC).", "r²SCAN band edges of a bulk crystal in our DFT code, 2 runs (2 atoms): 4 to 5 s each on 16 vCPUs (AMD EPYC).", "HSE06 band edges of a bulk crystal in our DFT code (2 atoms): 6 s on 16 vCPUs (AMD EPYC)."]}